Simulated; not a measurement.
{"formula": "(NH4)2NaFeF6", "space_group": "Fm-3m", "property": "orbital make-up of the electronic states", "method": {"name": "r²SCAN+U (U = 2.5 eV on Fe), with Löwdin's projections of the states", "program": "our DFT code", "known_error": "In our tests on eleven compounds of Cr to Ni, VASP's U, which acts on other orbitals than our DFT code's, gave the d states 1 to 9 points more of the valence edge, in one made the lowest empty state another band's, and moved the d states' centre up by up to 0.4 eV and the anion's p down by up to 0.6 in the five where those were compared, while another choice of orbitals often changes a share by 10 to 60% of itself."}, "notes": ["Our DFT code projects the states on free atoms' orbitals, made orthogonal by Löwdin's method, and our own script averages over energy, so counts and shares are approximate.", "A shell's centre is the mean energy of the middle 80% of its filled states, over all its element's atoms, and its marks are the means around their 10% and 90% points. Its count includes its share of the bonds, so a formally empty shell has one too.", "What a shell has below the lowest energy that is counted, as in the 2s bands of N, O and F, is left out, so its count can be short.", "Energies are from the valence-band top, and states are counted down to −12 eV. A shell may have gaps between its marks, so its centre is a mean and needn't be a level. Weight in a distant band can pull a mark far out, and the centre too.", "The U lowers the filled states of the shell that it acts on and raises the empty ones, so these figures depend on its size.", "The shares of the highest filled and the lowest empty state are means over any states that are degenerate with them. Those within 0.3 eV can differ, since a flatter band nearby can outweigh that state.", "The rest of the states lies in shells that aren't named, such as most elements' outer s, or in no orbital, as between the atoms. Most metals' empty p shells aren't projected on, so their neighbours' counts and shares take in part of that weight.", "The remaining notes are on the crystal's structure and ground state.", "In our tests on five chlorides and bromides, the gap in r²SCAN with a U was up to 1.5 eV too narrow. We have tested no fluoride, whose gap may be several eV too narrow.", "r²SCAN+U can choose the wrong magnetic order, or give one to a crystal that really has none."], "structure": {"cell": {"a": 8.525}, "sites": [["Na", "4a", 0, 0, 0], ["Fe", "4b", 0.5, 0.5, 0.5], ["N", "8c", 0.25, 0.25, 0.25], ["H", "32f", 0.3191, 0.3191, 0.3191], ["F", "24e", 0.2727, 0, 0]], "relaxed_in": "r²SCAN+U (U = 2.5 eV on Fe)", "starting_structure": "a calculated one from the Materials Project"}, "values": {"filled_shells": {"Fe 3d": {"electrons_per_atom": 5.5, "centre_eV": -4.93, "lower_mark_eV": -6.2, "upper_mark_eV": -1.0}, "N 2p": {"electrons_per_atom": 4.2, "centre_eV": -6.6, "lower_mark_eV": -6.8, "upper_mark_eV": -5.3}, "H 1s": {"electrons_per_atom": 0.4, "centre_eV": -6.62, "lower_mark_eV": -6.8, "upper_mark_eV": -6.2}, "F 2p": {"electrons_per_atom": 5.7, "centre_eV": -1.92, "lower_mark_eV": -3.6, "upper_mark_eV": -1.0}}, "shares_within_0.3_eV_of_the_valence_band_top_percent": {"F 2p": 72, "Fe 3d": 26, "the rest": 2}, "shares_within_0.3_eV_of_the_conduction_band_bottom_percent": {"Fe 3d": 91, "F 2p": 8}, "shares_of_the_highest_filled_state_percent": {"F 2p": 73, "Fe 3d": 26, "the rest": 1}, "shares_of_the_lowest_empty_state_percent": {"Fe 3d": 92, "F 2p": 8, "the rest": 1}}, "ground_state": {"method": "r²SCAN+U", "program": "our DFT code", "energy_above_hull_meV_per_atom": 5, "magnetic_order": "antiferromagnetic"}, "run_times": {"this_property": ["Our DFT code, r²SCAN+U single point with density of states (36 atoms, 48 k-points, 567-point k-mesh for the density of states, spin-polarised): 47 s on 16 vCPUs (AMD EPYC)."]}}